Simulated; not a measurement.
{"formula": "LaIn2AlS6", "space_group": "C2/c", "property": "electric field gradients and quadrupole couplings", "method": {"name": "r²SCAN+rVV10", "program": "dft", "known_error": "In our tests on 74 crystals, 83 quadrupole couplings of various elements lay typically 10% from the measured ones, and within 25% four times in five, though small ones can be far off."}, "notes": ["The gradients are for atoms at rest. Vzz is the tensor's principal value of largest size. A coupling is the size of eQVzz/h, for the isotope's tabulated quadrupole moment Q (Stone, IAEA, INDC(NDS)-0833, 2021). A site's number counts its element's sites in the structure's order.", "Spin–orbit coupling is left out, which can move the gradients at and beside In. In our tests it moved some heavy elements' by next to nothing, and Bi's in Bi₂Se₃ by over half.", "The remaining notes are on the crystal's structure and ground state.", "The gap in r²SCAN+rVV10 is typically 20 to 30% too narrow, by our tests."], "values": {"sites": {"La": {"Vzz_1e21_V_per_m2": -14.7, "asymmetry": 0.71, "isotope": "139La", "quadrupole_coupling_size_MHz": 73.5, "highest_NQR_line_MHz": 14.9}, "In": {"Vzz_1e21_V_per_m2": -9.34, "asymmetry": 0.37, "isotope": "115In", "quadrupole_coupling_size_MHz": 174, "highest_NQR_line_MHz": 28.7}, "Al": {"Vzz_1e21_V_per_m2": -2.05, "asymmetry": 0.56, "Vzz_axis": "at 21° to its shortest bond (to S)", "isotope": "27Al", "quadrupole_coupling_size_MHz": 7.25, "highest_NQR_line_MHz": 2.06}, "S1": {"Vzz_1e21_V_per_m2": 7.3, "asymmetry": 0.05, "isotope": "33S", "quadrupole_coupling_size_MHz": 12.3, "highest_NQR_line_MHz": 6.13}, "S2": {"Vzz_1e21_V_per_m2": 8.45, "asymmetry": 0.77, "isotope": "33S", "quadrupole_coupling_size_MHz": 14.2, "highest_NQR_line_MHz": 7.76}, "S3": {"Vzz_1e21_V_per_m2": -13.2, "asymmetry": 0.44, "isotope": "33S", "quadrupole_coupling_size_MHz": 22.1, "highest_NQR_line_MHz": 11.4}}}, "structure": {"cell": {"a": 13.05, "b": 11.237, "c": 7.409, "beta": 113.32}, "sites": [["La", "4e", 0, 0.1618, 0.25], ["In", "8f", 0.1805, 0.4411, 0.1888], ["Al", "4e", 0, 0.8214, 0.25], ["S", "8f", 0.1098, 0.0578, 0.6541], ["S", "8f", 0.1264, 0.2459, 0.0313], ["S", "8f", 0.1363, 0.3867, 0.4726]], "relaxed_in": "r²SCAN+rVV10", "starting_structure": "a calculated one from the Alexandria database"}, "ground_state": {"method": "r²SCAN+rVV10", "program": "dft", "energy_above_hull_meV_per_atom": 106, "magnetic_order": "none"}, "notes_on_the_results": {"notes": ["By Löwdin's projections, Al's p orbital along the axis of Vzz holds 0.58 electrons, and the two across it 0.52 each on average. These counts move charge from anions to cations, so they compare only between sites with like neighbours, and to about 0.03 electron. In our tests an imbalance of under 0.2 electron followed the gradient poorly."]}, "run_times": {"this_property": ["r²SCAN+rVV10 single point with electric field gradients (20 atoms, 75 k-points): 13 s on 16 vCPUs (Intel Xeon).", "r²SCAN+rVV10 single point (20 atoms, 75 k-points): 17 s on 16 vCPUs (AMD EPYC).", "Together these used 8.0 vCPU-minutes."]}}